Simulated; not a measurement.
{"material": "amorphous Zr₇₄Ir₂₆", "nominal_atomic_percent": {"Ir": 26.0, "Zr": 74.0}, "how_its_cells_were_made": "The learned potential PET-MAD-S 1.6 cooled 6 melts of about 100 atoms (starting temperature 2200 to 2400 K) at 17 to 19 K/ps, with its pressure corrected to DFT's, to 45% of their starting temperature, and then to 300 K in a few ps. VASP, in r²SCAN at one k-point, without spin, then relaxed each glass's atoms and volume at 0 K. So fast a quench leaves more disorder than a real glass has, and the composition may really crystallise or unmix.", "cells": 6, "density": {"method": "The volume that VASP's r²SCAN gave after the learned potential's quench.", "known_error": "Against 31 measured amorphous metals it was 3% high on average, and its root-mean-square error in a change was 9%.", "g_per_cm3": 9.33}, "resistivity": {"method": "Calculated by the Kubo–Greenwood formula, in r²SCAN without spin, by our plane-wave PAW DFT code, at 500 eV on a shifted 3×3×3 mesh. The formula's delta function is broadened to a half-width of 0.1 eV at 1/e of its height. The cells' conductivities are averaged over the axes and then over the cells. The structure is VASP's relaxed one, with no thermal motion, so the temperature enters only by the Fermi function. Spin–orbit coupling, localisation beyond the cell, and a real sample's impurities, voids and surfaces are left out.", "known_error": "It narrowly missed our bar on 93 measured amorphous metals with under 40% of Mn, Fe and Co. It was about 10% low on average, and the root-mean-square error of the logarithm was 26% (32% among films), against 53% for one constant. By a split made afterwards, the 71 that are based on transition metals give 21% against 28%, with 83% of clearly different pairs in the right order, where our bar is 85%. All ten that measure over 300 µΩ cm came out at 0.4 to 0.7 of that. Only one of the 93 held nitrogen, and none was a boride or phosphide of an early transition metal.", "numerical_tests": "In tests on other cells, a 4×4×4 mesh moved seven resistivities by −2 to +7%. In PBEsol, 200 atoms moved three glasses' by about 1%, and raised a better conductor's by 19%. Our own sum on VASP's matrix elements agreed within 3% in three cells, in r²SCAN and PBEsol.", "cautions": ["Some of these results are doubtful; see the notes after them."], "at_300_k_microohm_cm": 161.0, "its_standard_error_over_the_cells": 3.0, "by_cell_microohm_cm": {"1": 160.0, "2": 171.0, "3": 157.0, "4": 154.0, "5": 156.0, "6": 172.0}, "at_other_broadenings_microohm_cm": {"0.05 eV": 163.0, "0.2 eV": 157.0, "0.4 eV": 151.0}, "notes_on_the_results": {"cautions": ["In cell 6, the program found no broadening at which the conductivity is level at 300 K.", "Among the checked alloys that were calculated at 100 to 200 µΩ cm, one constant did as well as this method (22%), so a small difference from another such alloy may not be real."]}}, "thermal_conductivity": {"method": "The electrons' part is from the same Kubo–Greenwood sums, in r²SCAN without spin, by our plane-wave PAW DFT code. The vibrations' part is by the harmonic theory of Allen and Feldman, in r²SCAN without spin, by our plane-wave PAW DFT code. That relaxed the atoms of cells 1 and 2 again, and found the force constants by perturbation theory, at 500 eV and Γ with the levels smeared by 0.2 eV. They were interpolated to 4×4×4 wavevectors, and the theory's delta function was given a standard deviation of 0.42 meV. The structure is frozen at every temperature. Anharmonicity and the long free paths of sound waves are left out.", "known_error": "It failed our check on 17 totals from laboratories, with a root-mean-square error of the logarithm of 44%, against 42% for a guess from one resistivity for all. Without one paper's three Fe–Sn films, whose values are indirect, those are 27 and 39%. By a split made afterwards, the seven non-magnetic ones, all bulk glasses of Zr or Pd, give 9 and 15%, but are too few to judge by. The electrons' part has the resistivity's error. In five non-magnetic glasses the vibrations' part was 0.4 to 0.8 of what the measured total leaves after the Wiedemann–Franz law. Only room temperature was compared.", "cautions": ["Some of these results are doubtful; see the notes after them."], "total_at_300_k_w_per_m_k": 5.07, "electrons_part_at_300_k_w_per_m_k": 4.55, "their_lorenz_number_v2_per_k2": 2.45e-08, "vibrations_part_at_300_k_w_per_m_k": 0.51, "total_by_temperature_w_per_m_k": {"100 K": 1.94, "150 K": 2.74, "200 K": 3.52, "250 K": 4.29, "300 K": 5.07, "400 K": 6.62, "500 K": 8.18, "600 K": 9.77}, "notes_on_the_results": {"cautions": ["In cells 1 and 2, some interpolated modes away from Γ are imaginary, and are left out."]}}, "thermopower": {"method": "The same Kubo–Greenwood sums, in r²SCAN without spin, by our plane-wave PAW DFT code.", "known_error": "It isn't converged in the mesh or the broadening, and halving or doubling that flipped its sign in about a third of 270 alloys. In three papers' nine glasses, eight of them based on Ca or Ga, its sign was right, and its root-mean-square error was 4 µV/K, against 6 for guessing zero. It didn't follow their changes with composition.", "at_300_k_microvolt_per_k": 3.2, "its_standard_error_over_the_cells": 0.8, "at_other_broadenings_microvolt_per_k": {"0.05 eV": 1.5, "0.2 eV": 2.1}}, "density_of_states": {"method": "Our sums over the same levels, in r²SCAN without spin, by our plane-wave PAW DFT code, each broadened by exp(−x²/s²) with s = 0.15 eV, and counting both spins.", "known_error": "It wasn't checked against measurements. A measured Sommerfeld coefficient is larger than the bare one, by the electrons' coupling to vibrations and spins.", "at_the_fermi_level_per_ev_and_atom": 0.95, "bare_sommerfeld_coefficient_mj_per_k2_and_mole_of_atoms": 2.2, "by_depth_below_the_fermi_level_per_ev_and_atom": {"0.5 eV": 1.08, "1 eV": 0.96, "1.5 eV": 0.75, "2 eV": 0.68, "2.5 eV": 0.79, "3 eV": 1.34, "3.5 eV": 1.63, "4 eV": 1.43, "4.5 eV": 0.67, "5 eV": 0.35, "5.5 eV": 0.18, "6 eV": 0.12, "6.5 eV": 0.07, "7 eV": 0.03, "7.5 eV": 0.0, "8 eV": 0.0}}, "thermodynamics": {"method": "Our harmonic sums over the modes of cells 1 and 2, in r²SCAN without spin, by our plane-wave PAW DFT code, at constant volume and with no part for electrons or spins.", "known_error": "They weren't checked against measurements. They leave out anharmonicity, expansion, the glass transition and the configurational entropy.", "heat_capacity_j_per_g_k": {"100 K": 0.158, "150 K": 0.184, "200 K": 0.196, "250 K": 0.201, "300 K": 0.204, "400 K": 0.208, "500 K": 0.209, "600 K": 0.21}, "vibrational_entropy_at_300_k_j_per_k_and_mole_of_atoms": 40.4, "zero_point_energy_mev_per_atom": 23.8}, "run_times": ["r²SCAN ground state and Kubo–Greenwood sums in our DFT code, 6 runs (100 atoms): 385 to 438 s each on 16 vCPUs (AMD EPYC).", "r²SCAN relaxation, perturbation theory and Allen–Feldman sums in our DFT code, 2 runs (100 atoms): 4,040 to 4,244 s each on 16 vCPUs (AMD EPYC)."]}